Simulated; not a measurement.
{"formula": "La8CuMn7O24", "space_group": "Pm-3m", "property": "relaxed structure and formation energy", "method": {"name": "r²SCAN+U (U = 1.7 eV on Mn)", "program": "dft", "known_error": "On oxides and halides with a U in our tests, it missed measured formation enthalpies by 0.03 eV per atom and volumes by 1% on average. Its competing phases and elements may have used any of our builds. Put on one zero, their energies agreed within 0.13 meV per atom in nine of ten, but about one magnetic run in fifty ended in another state."}, "notes": ["A learned potential took the relaxation's first steps, and DFT finished it. No distortion of lower symmetry was looked for, except any that an order of spins or orbitals brings, so the crystal may be unstable against one.", "The hull is built from a list of measured and predicted phases of these elements, in the same method. Most of those were relaxed by a learned potential and then loosely by DFT, which in a few left the potential's cell as it was.", "The energies of the metals with a U, and of O₂, F₂ and Cl₂, each have a shift that is fitted to measured formation enthalpies.", "The states at the Fermi level are averaged over about 0.1 eV.", "A label such as Mn1 counts that element's sites, in the structure's order.", "The formation energy is relative to double hcp La, fcc Cu, Mn's fitted energy and O₂'s fitted energy.", "Our list of phases has no other structure of this formula, so none was compared.", "r²SCAN binds monovalent Cu in oxides too weakly against divalent Cu and the metal, by about 0.1 eV for each Cu atom in our test against measurement. So it makes Cu₂O unstable against CuO and Cu, though the real one is stable.", "r²SCAN+U can choose the wrong magnetic order, or give one to a crystal that really has none."], "caution": "Some of these results are doubtful; see the notes after them.", "values": {"formation_energy_eV_per_atom": -2.898, "energy_above_hull_meV_per_atom": 41, "band_gap_eV": 0.0, "states_at_fermi_level_per_eV_per_atom": 0.08, "unenhanced_sommerfeld_coefficient_mJ_per_K2_per_mol_of_atoms": 0.19, "density_g_per_cm3": 6.83, "volume_Å3_per_atom": 11.81, "magnetic_order": "ferrimagnetic", "kind_of_order_is_decided_in_this_method": false, "net_moment_μB_per_formula_unit": 26.0, "dimensions_of_bonding": 3, "is_polar": false, "nearest_neighbours_Å": {"Mn–O": 1.9, "Cu–O": 1.99, "La–O": 2.72}, "neighbours": {"La": "12 O (3 at 2.72, 6 at 2.75 and 3 at 2.79 Å) [LaO₁₂ cuboctahedron]", "Cu": "6 O at 1.99 Å [CuO₆ octahedron]", "Mn1 and Mn2": "6 O at 1.94 to 1.96 Å [MnO₆ octahedron]", "Mn3": "6 O (2 at 1.90 and 4 at 1.94 Å) [MnO₆ octahedron]", "O1": "1 Mn at 1.90 Å, 1 Cu at 1.99 Å (Mn–O–Cu 180°) and 4 La at 2.72 Å", "O2 and O3": "2 Mn at 1.94 to 1.96 Å (180° apart) and 4 La at 2.75 to 2.79 Å"}, "shortest_distances_of_other_pairs_Å": {"La–Cu": 3.33, "La–Mn": 3.36, "La–La": 3.85, "Cu–Mn": 3.89, "Mn–Mn": 3.89}, "lowest_mixture_of_other_formulas": [{"formula": "LaMnO3", "space_group": "Pnma", "share_of_atoms": 0.5, "formation_energy_eV_per_atom": -3.01, "structure_is_from": "the Materials Project"}, {"formula": "La4CuMn3O12", "space_group": "P-1", "share_of_atoms": 0.5, "formation_energy_eV_per_atom": -2.868, "structure_is_by_analogy": true}], "energy_above_that_mixture_meV_per_atom": 41}, "structure": {"cell": {"a": 7.788}, "sites": [["La", "8g", 0.2469, 0.2469, 0.2469], ["Cu", "1a", 0, 0, 0], ["Mn", "1b", 0.5, 0.5, 0.5], ["Mn", "3c", 0, 0.5, 0.5], ["Mn", "3d", 0.5, 0, 0], ["O", "6e", 0.2556, 0, 0], ["O", "6f", 0.2497, 0.5, 0.5], ["O", "12h", 0.2489, 0.5, 0]], "relaxed_in": "r²SCAN+U (U = 1.7 eV on Mn)", "before_relaxation": {"source": "a calculated one from the Open Quantum Materials Database", "space_group": "Pm-3m", "cell": {"a": 7.786}, "sites": [["La", "8g", 0.2465, 0.2465, 0.2465], ["Cu", "1a", 0, 0, 0], ["Mn", "1b", 0.5, 0.5, 0.5], ["Mn", "3c", 0, 0.5, 0.5], ["Mn", "3d", 0.5, 0, 0], ["O", "6e", 0.2551, 0, 0], ["O", "6f", 0.2497, 0.5, 0.5], ["O", "12h", 0.2493, 0.5, 0]]}}, "notes_on_the_results": {"notes": ["Through its 12 O, La shares faces with 6 La, 1 Cu and 7 Mn, and corners with 12 La. Through its 6 O, Cu shares faces with 8 La, and corners with 6 Mn. Through their 6 O, Mn1 and Mn2 each share faces with 8 La, and corners with 6 Mn (Mn–O–Mn 180°). Through its 6 O, Mn3 shares faces with 8 La, and corners with 2 Cu and 4 Mn (Mn–O–Mn 180°).", "The Mn ions lie on a symmetry axis and, by a rough count from the net moment, may have their d level partly filled, and no run started from a Jahn–Teller distortion that alternates from ion to ion. So r²SCAN+U could have missed a gap that needs such a distortion, or an order of the orbitals or charges.", "Occupations of the d shells' natural orbitals, out of 1 for each spin, with U = 1.7 eV on Mn: Mn1, majority 0.99 × 3, 0.72 × 2 and minority 0.20 × 2, 0.08 × 3; Mn2, majority 0.99 × 3, 0.75, 0.73 and minority 0.20, 0.19, 0.08 × 3; Mn3, majority 0.99 × 3, 0.71, 0.65 and minority 0.25, 0.21, 0.09 × 3.", "The electrons with a U may settle in several states, and this is the lowest that a search found in this cell.", "The crystal comes out as a metal with its U, which suits insulators: a U favours moments, and an order of charges or orbitals that would open a gap can be missed."]}, "run_times": {"relaxation_and_ground_state": ["The learned potential PET-OMat, first guess at the structure, which DFT may not use (40 atoms): 8 s on 4 vCPUs (AMD EPYC).", "r²SCAN+U single point (40 atoms, 3×3×3 k-mesh, spin-polarised): 5.6 min on 4 vCPUs (Intel Xeon).", "r²SCAN+U single point, 7 runs (spin-polarised, light settings): from 19 s (40 atoms, 54 k-points) to 14 min (80 atoms, 32 k-points) on 16 vCPUs (AMD EPYC), summing to 29 min.", "r²SCAN+U search for the lowest filling of the orbitals (40 atoms, 2×2×2 k-mesh, spin-polarised, light settings): 3.8 min on 16 vCPUs (AMD EPYC).", "r²SCAN+U search for the lowest filling of the orbitals (40 atoms, 2×2×2 k-mesh, spin-polarised, light settings): 48 s on 4 vCPUs (Intel Xeon).", "r²SCAN+U single point, 11 runs (40 atoms, 3×3×3 k-mesh, spin-polarised): from 18 s (light settings) to 54 s on 4 vCPUs, summing to 6.7 min.", "r²SCAN+U single point, 8 runs (spin-polarised): from 12 s (40 atoms, 54 k-points, light settings) to 93 s (40 atoms, 256 k-points) on 16 vCPUs, summing to 4.0 min.", "r²SCAN+U relaxation, 3 runs (40 atoms, 5×5×5 k-mesh, spin-polarised): from 47 s (7 steps) to 68 s (4 steps) on 16 vCPUs, summing to 2.7 min.", "r²SCAN+U single point, with its SCF unconverged (80 atoms, 32 k-points, spin-polarised, light settings): 9.9 min on 16 vCPUs (AMD EPYC).", "r²SCAN+U single point with band energies, 3 runs (40 atoms, 256 k-points, spin-polarised): from 32 s (bands at 24 k-points) to 41 s (bands at 36 k-points) on 16 vCPUs (AMD EPYC), summing to 1.9 min.", "Together these used 15 vCPU-hours."]}}